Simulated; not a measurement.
{"material": "amorphous Si₇₅Al₂₅ oxynitride with 49% N", "nominal_atomic_percent": {"Al": 9.98, "N": 29.45, "O": 30.65, "Si": 29.93}, "how_its_cells_were_made": "The learned potential PET-MAD-S 1.6 cooled 6 melts of about 101 atoms (starting temperature 3900 to 4300 K) at 85 to 95 K/ps, with its pressure corrected to DFT's, to 45% of their starting temperature, and then to 300 K in a few ps. VASP, in r²SCAN+rVV10 without spin, then relaxed each glass's atoms and volume at 0 K. Springs kept the hot anions from pairing. So fast a quench leaves more disorder than a real glass has, and the composition may really crystallise or unmix.", "cell": "Number 5 of 6. One cell's values scatter about the glass's.", "atoms_in_the_cell": {"Al": 11, "N": 29, "O": 31, "Si": 29}, "structure": {"method": "A learned potential's quench, last relaxed in r²SCAN+rVV10 by our DFT code.", "cubic_cell_side_angstrom": 10.57, "positions_angstrom": {"Al": [[0.9, 3.3, 0.97], [2.26, 0.42, 0.36], [4.68, 0.44, 2.86], [7.9, 6.06, 8.4], [7.88, 7.82, 2.17], [5.02, 6.94, 7.33], [3.47, 3.74, 6.84], [2.76, 7.43, 3.41], [10.46, 5.28, 9.02], [0.02, 0.87, 5.65], [8.82, 3.44, 7.28]], "N": [[5.22, 2.2, 3.08], [9.1, 0.09, 4.87], [1.44, 8.69, 3.13], [8.6, 5.07, 9.9], [1.95, 2.18, 0.03], [7.68, 4.82, 7.1], [6.8, 0.53, 9.82], [3.09, 7.17, 9.9], [0.34, 0.77, 7.52], [5.99, 6.64, 5.83], [5.06, 9.08, 9.64], [3.21, 4.78, 10.41], [8.36, 2.62, 3.6], [7.3, 3.0, 1.0], [4.72, 2.49, 0.29], [7.41, 8.58, 0.49], [5.45, 6.54, 0.45], [9.96, 2.31, 1.28], [4.4, 10.52, 4.65], [1.55, 0.69, 4.5], [8.99, 2.55, 8.93], [6.34, 7.19, 3.0], [8.38, 0.41, 1.64], [9.16, 8.18, 3.45], [6.77, 9.11, 4.75], [2.37, 9.92, 9.39], [3.84, 2.33, 5.68], [10.5, 4.27, 4.73], [6.56, 1.38, 5.38]], "O": [[7.87, 5.2, 4.43], [6.54, 3.26, 9.09], [1.45, 5.71, 8.41], [10.07, 0.19, 10.0], [6.0, 9.89, 7.14], [9.57, 6.84, 8.31], [3.3, 6.51, 2.08], [10.12, 7.07, 1.36], [6.49, 7.12, 8.65], [0.75, 0.03, 1.59], [2.7, 0.02, 6.8], [0.81, 8.73, 7.48], [9.04, 8.35, 6.22], [5.78, 10.34, 1.74], [9.73, 4.76, 2.5], [1.67, 3.87, 2.46], [7.88, 6.02, 1.57], [4.05, 5.46, 7.76], [0.24, 4.85, 0.23], [4.85, 1.15, 8.51], [5.5, 4.6, 2.18], [3.21, 3.13, 8.44], [3.77, 8.14, 7.59], [0.35, 6.54, 6.08], [3.04, 0.14, 2.09], [5.74, 4.0, 5.28], [1.06, 6.36, 3.43], [2.17, 4.56, 6.0], [10.38, 4.28, 7.44], [9.18, 2.27, 6.02], [4.09, 7.78, 4.43]], "Si": [[10.26, 7.67, 7.03], [9.4, 5.59, 0.94], [7.05, 10.25, 0.76], [8.98, 4.17, 3.95], [2.92, 5.72, 8.98], [5.89, 10.35, 5.54], [3.76, 6.23, 0.6], [5.6, 3.05, 1.68], [8.51, 9.05, 4.82], [6.8, 5.18, 5.71], [0.65, 4.95, 6.17], [5.29, 2.5, 4.79], [3.27, 3.11, 10.06], [5.71, 10.33, 8.67], [7.91, 3.45, 9.98], [8.17, 1.5, 4.92], [3.11, 0.8, 5.42], [0.08, 7.7, 2.84], [6.14, 7.85, 10.17], [3.48, 8.61, 9.13], [0.73, 4.76, 3.32], [5.76, 1.93, 9.64], [8.41, 2.14, 1.97], [9.98, 1.25, 8.8], [5.72, 7.67, 4.47], [6.2, 6.0, 1.87], [9.93, 0.66, 0.99], [1.66, 10.36, 3.04], [1.58, 10.14, 7.87]]}}, "density": {"method": "The volume that VASP's r²SCAN+rVV10 gave after the learned potential's quench.", "known_error": "It was 4% from the measured density (root mean square) in 45 oxide glasses and dense films.", "g_per_cm3": 2.83}, "thermal_conductivity": {"method": "Calculated by the harmonic theory of Allen and Feldman, in r²SCAN+rVV10 without spin, by our plane-wave PAW DFT code. That relaxed the cell's atoms again at its volume, to 0.003 eV/Å, and found its force constants by perturbation theory, at 500 eV and Γ. They were interpolated to 4×4×4 wavevectors, with the long-ranged forces of the Born charges. A mode's diffusivity sums its couplings to the others by the heat flux, and we gave that sum's delta function a Gaussian's standard deviation of 1.7 meV, which is four spacings of the lower half of the modes. The modes have Bose–Einstein statistics, and the structure is frozen at every temperature. Anharmonicity, the long free paths of sound waves, any electrons' heat and a film's interfaces are left out.", "known_error": "It usually reads low, and it failed its check on films. For about 55 bulk oxide glasses at room temperature, it gave a median 0.8 of the measured value, and 0.65 to 1.1 for eight in ten. About a quarter of those were measured as diffusivities, which we multiplied by our own heat capacities. For 19 oxide and nitride films the median was 0.8 too, but that range was 0.5 to 1.6, and it predicted the changes between one laboratory's films no better than assuming none. In–Zn and In–Ga–Zn oxides read 0.45 to 0.75, and no oxide of Hf or Zr could be checked. Other temperatures are nearly unchecked, and the cold values can be much lower still, as Si₃N₄'s was at 100 K.", "cautions": ["Some of these results are doubtful; see the notes after them."], "at_300_k_w_per_m_k": 1.25, "along_x_y_and_z_at_300_k_w_per_m_k": [1.22, 1.26, 1.27], "by_temperature_w_per_m_k": {"100 K": 0.486, "150 K": 0.766, "200 K": 0.977, "250 K": 1.13, "300 K": 1.25, "400 K": 1.41, "500 K": 1.51, "600 K": 1.57}, "notes_on_the_results": {"cautions": ["In this cell, halving or doubling the Gaussian changes the value at 100 K by 12%."]}}, "dielectric_response": {"method": "Perturbation theory in r²SCAN+rVV10 by our DFT code, on a shifted 2×2×2 mesh, with the ions' part from the harmonic modes at Γ. One soft mode can dominate that part in a cell.", "known_error": "These weren't themselves checked against measurements. In 356 oxide cells both constants were a median 2% above those of a method in VASP, whose static constant erred by about 25% against measured oxides. That one was 1.6 to 1.8 times too high for five of nine films with much La or Zr, and only 0.4 to 0.6 of the four highest measured constants, those of Nb₂O₅, SrTa₂O₆, LaLuO₃ and a bismuth borate.", "electronic_dielectric_constant": 3.18, "static_dielectric_constant": 6.85, "mean_born_charges_e": {"Al": 2.79, "N": -2.23, "O": -1.9, "Si": 3.2}}, "run_times": ["r²SCAN+rVV10 relaxation, perturbation theory with a field and Allen–Feldman sums in our DFT code (100 atoms): 324 s on 16 vCPUs (AMD EPYC)."]}